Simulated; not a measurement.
{"formula": "ZnCrF6", "space_group": "R-3", "property": "lattice thermal conductivity", "of": {"temperature_K": 600}, "method": {"name": "the phonons' Boltzmann equation with three-phonon, four-phonon and isotope scattering but none by spins, and wave-like tunnelling between branches, on forces from r²SCAN+U", "program": "The DFT code, phono3py 4.13 and FourPhonon 1.3, with our own scripts for the force constants", "known_error": "In our tests near 300 K, some in PBEsol, crystals that were too anharmonic for this method or had imaginary modes came out at 0.3 to 4 times the measured value."}, "notes": ["The crystal is taken as perfectly ordered, and any mixing of its elements on one kind of site, as in a solid solution, would usually lower the conductivity, and greatly if their masses differ widely.", "The forces are those of the ferromagnetic state that was calculated, at 0 K. Heat that the spins carry is left out, and so is their scattering of phonons. That scattering would lower the lattice's part, above all where the spins are disordered. In our test at 300 K, MnF₂, MnO and MnTe, and NiO and Fe₂O₃ with a U, came out at 0.7 to 1.4 times their measured conductivities, but Cr₂O₃ at 3.4 times.", "Wavevectors q are in the reciprocal axes of the conventional cell.", "The remaining notes are on the crystal's structure and ground state.", "In our tests on five chlorides and bromides, the gap in r²SCAN with a U was up to 1.5 eV too narrow. We have tested no fluoride, whose gap may be several eV too narrow.", "r²SCAN+U can choose the wrong magnetic order, or give one to a crystal that really has none."], "caution": "Some of these results are doubtful; see the notes after them.", "values": {"conductivity_W_per_m_K": null}, "structure": {"cell": {"a": 4.98, "c": 13.337}, "sites": [["Zn", "3a", 0, 0, 0], ["Cr", "3b", 0, 0, 0.5], ["F", "18f", 0.0198, 0.3843, 0.2462]], "relaxed_in": "r²SCAN+U (U = 1 eV on Cr)", "starting_structure": "a calculated one from the Materials Project"}, "ground_state": {"method": "r²SCAN+U", "program": "dft", "energy_above_hull_meV_per_atom": 0, "magnetic_order": "ferromagnetic"}, "notes_on_the_results": {"notes": ["The conductivity isn't settled, since at 600 K the calculated widths of its phonons are on average 11.1% of their frequencies, and we trust this perturbation theory only up to 8%. The fitted force constants give no imaginary phonon.", "The solution itself came to 1.96 W/(m K), as a mean over directions. That and the figures below may be far off, and count as no values. In our tests, crystals that were too anharmonic mostly came out at 0.4 to 0.9 times their measured conductivities, but CuI at 4 times. The force constants were fitted to the forces in 170 randomly displaced supercells, with Born charges found by perturbation theory with PBEsol+U, on the crystal as relaxed in that, with a U of 2.8 eV on Cr.", "By direction, the solution came to 1.81 W/(m K) in the plane of a and b, and 2.26 along c.", "The heat capacity is 3.29 MJ/(m³ K). In displacements as large as classical thermal motion's, the cubic forces are 28% of the harmonic ones. The strongest bonds set that figure, which says little of a loosely held atom. Over all the modes, most of which carry little heat, the phonons' widths are on average 11.1% of their frequencies. Four-phonon collisions make 23% of the scattering of those that carry the heat.", "Half of the heat is carried by phonons below 63 cm⁻¹, and nine tenths below 379, in a spectrum that reaches 712. Half is carried by free paths of over 4.1 nm, in modes that hold 1.6% of the heat capacity. Half is carried by phonons that are faster than 2.9 km/s, and half by those that live longer than 1.4 ps. These medians follow whichever modes still carry the heat, so more scattering can raise them.", "By frequency, in steps of 100 cm⁻¹ from zero, the shares of the heat are 76, 9, 2, 4, 4 and 2%, with 3% above 600. By branch, counted from the lowest at each wavevector, the first 6 carry 34, 27, 16, 2, 2 and 2%, and the other 18 together 17%.", "These are the 8 modes with the largest shares of the heat on this mesh of 1,089 wavevectors, each with its number of equivalent wavevectors, its frequency, speed and lifetime, and their joint share: branch 1 at q = (1/11, 0, 0), ×6, 20 cm⁻¹, 3.7 km/s, 15 ps, 6.1%; branch 2 at q = (1/11, 0, 0), ×6, 21 cm⁻¹, 3.7 km/s, 9.6 ps, 3.9%; branch 3 at q = (1/11, 0, 0), ×6, 30 cm⁻¹, 4.9 km/s, 4.7 ps, 3.4%; branch 2 at q = (0, 1/11, 1/3), ×6, 29 cm⁻¹, 3.3 km/s, 6.2 ps, 2.1%; branch 1 at q = (0, 1/11, 1/3), ×6, 24 cm⁻¹, 2.5 km/s, 9.3 ps, 1.8%; branch 3 at q = (0, 0, 1/3), ×2, 41 cm⁻¹, 4.8 km/s, 5.3 ps, 1.7%; branch 1 at q = (1/11, 0, 1/3), ×6, 23 cm⁻¹, 2.2 km/s, 11 ps, 1.6%; branch 2 at q = (1/11, 1/11, 1/3), ×6, 38 cm⁻¹, 3.5 km/s, 4.5 ps, 1.3%. The modes nearest Γ also stand for the longer waves that the mesh misses, so their shares, and those of the lowest frequencies, depend on the mesh. The four-phonon rates are sampled at random, so the lifetime and share of a mode that is scattered mostly that way can be far off.", "It would be 20% higher without four-phonon scattering, the same with one isotope of each element, and 1% higher by relaxation times. Tunnelling between modes gives 35% of it, or 0.68 W/(m K), which is left out of the shares of the heat above. Our own correction for the longest sound waves, which phono3py's mesh samples poorly, gives 7% of the conductivity. In grains of 100 nm, whose walls scatter every phonon, it is 1.83 W/(m K), or 93% as much. That includes 0.68 W/(m K) of tunnelling, which was calculated again with the walls' scattering added to the modes' widths. Of the heat in those grains, tunnelling aside, half is carried below 67 cm⁻¹ and nine tenths below 400, and the lowest three branches carry 75%. With tunnelling, the conductivity within such a grain is 1.70 W/(m K) along a, 1.70 along b and 2.10 along c. Tunnelling isn't calculated again for the mean values without four-phonon scattering and with one isotope of each element, but is held at 0.68 W/(m K).", "By the fitted force constants, the lowest optical mode at Γ is 125 cm⁻¹, with 100% of its kinetic energy on F; and the lowest mode of the waves that double the cell, at q = (0, 1/2, 1), is 66 cm⁻¹, with 41% of its kinetic energy on Zn, 36% on F and 23% on Cr. A mode can be low because its atoms are heavy, so these shares needn't show which atom is held most loosely.", "At 600 K its phonons are strongly damped. Heat then also shifts their frequencies, which is left out, and can change the value by a third or more.", "A separate calculation of its harmonic spectrum, by frozen waves, found no imaginary mode at its own wavevectors."]}, "run_times": {"this_property": ["Drawing of randomly displaced supercells: 2 s on 4 vCPUs (AMD EPYC).", "r²SCAN+U single point, 158 runs (spin-polarised): from 15 s (24 atoms, 24 k-points) to 4.8 min (40 atoms, 50 k-points) on 16 vCPUs (AMD EPYC), summing to 1.8 h.", "r²SCAN+U single point, 16 runs (24 atoms, 18 k-points, spin-polarised): 31 to 97 s each on 4 vCPUs (AMD EPYC), summing to 15 min.", "PBEsol+U single point, 6 runs (8 atoms, spin-polarised): from 5 s (4×4×4 k-mesh, light settings) to 13 s (8×8×8 k-mesh) on 4 vCPUs (AMD EPYC), summing to 47 s.", "PBEsol+U search for the lowest filling of the orbitals, 2 runs (8 atoms, 3×3×3 k-mesh, spin-polarised, light settings): 2 to 11 s each on 4 vCPUs (AMD EPYC).", "PBEsol+U relaxation (8 atoms, 6×6×6 k-mesh, spin-polarised, 7 steps): 17 s on 4 vCPUs (AMD EPYC).", "PBEsol+U single point with band energies (8 atoms, 432 k-points, bands at 246 k-points, spin-polarised): 9 s on 16 vCPUs (AMD EPYC).", "PBEsol+U single point with band energies (8 atoms, 432 k-points, bands at 25 k-points, spin-polarised): 13 s on 4 vCPUs (AMD EPYC).", "PBEsol+U DFPT permittivity and Born charges with their ground state (8 atoms, 6×6×6 k-mesh, further k-points of its own for the field's response, spin-polarised): 17 s on 16 vCPUs (AMD EPYC).", "phono3py and FourPhonon, phonon Boltzmann transport with three-phonon scattering and randomly sampled four-phonon processes, after a fit of force constants to given forces (8 atoms, 1,089 three-phonon q-points): 3.8 min on 16 vCPUs (AMD EPYC).", "Together these used 31 vCPU-hours."]}}